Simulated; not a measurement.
{"formula": "Ag3Zr2F14", "space_group": "P-1", "property": "dielectric response", "method": {"name": "r²SCAN finite displacements for the vibrations and the Born charges, by forces and Berry phases, and HSE06 perturbation theory for the electronic permittivity, at 0 K, in its magnetic order", "program": "dft", "known_error": "In our tests of this method on magnetic insulators in which HSE06 gave a value, most of them with a U, the electronic permittivity was typically 5% from the measured one (12 crystals, whose mean errors reached 10%), and the static one typically 7% (15, many measured at room temperature, whose mean errors reached 21%), but no tested crystal had a moment on a 4d or 5d metal."}, "notes": ["Perturbation theory here doesn't take r²SCAN with spin, so the electronic permittivity is HSE06's, on the same structure.", "The indices and the reflectance, at normal incidence, hold well below the gap and above the vibrations, and the polarisability is by Clausius and Mossotti's relation. A single permittivity is a mean over directions, and the single index and the reflectance follow from the mean electronic permittivity. The principal indices are listed lowest first, and the birefringence is their spread.", "Tensors have x along a and y in the plane of a and b, and a Born tensor is that of the atom at its site's listed position, with a row for each direction of the field. An element's sites are numbered in the structure's order.", "The listed frequencies are harmonic, at Γ and transverse, with each degenerate set given once. Stability away from Γ wasn't calculated.", "The remaining notes are on the crystal's structure and ground state.", "r²SCAN can choose the wrong magnetic order, or give one to a crystal that really has none."], "caution": "Some of these results are doubtful; see the notes after them.", "structure": {"cell": {"a": 5.647, "b": 5.703, "c": 9.253, "alpha": 87.9, "beta": 88.64, "gamma": 71.9}, "sites": [["Ag", "1a", 0, 0, 0], ["Ag", "2i", 0.1832, 0.1923, 0.6073], ["Zr", "2i", 0.4051, 0.4061, 0.214], ["F", "1b", 0, 0, 0.5], ["F", "1e", 0.5, 0.5, 0], ["F", "2i", 0.1556, 0.2868, 0.126], ["F", "2i", 0.1576, 0.5098, 0.3904], ["F", "2i", 0.1699, 0.7652, 0.1729], ["F", "2i", 0.3086, 0.8982, 0.8573], ["F", "2i", 0.3588, 0.419, 0.7113], ["F", "2i", 0.4957, 0.8614, 0.618]], "relaxed_in": "r²SCAN", "starting_structure": "a calculated one from the Materials Project"}, "values": {"static_permittivity": 8.5, "electronic_permittivity": 2.74, "ionic_permittivity": 5.75, "refractive_index": 1.66, "principal_refractive_indices": [1.547, 1.69, 1.727], "birefringence": 0.18, "reflectance_below_the_gap": 0.061, "electronic_polarisability_Å3_per_formula_unit": 24.9, "static_permittivity_tensor": [[7.56, -0.56, -0.58], [-0.56, 8.19, -0.42], [-0.58, -0.42, 9.75]], "electronic_permittivity_tensor": [[2.81, -0.04, 0.23], [-0.04, 2.83, 0.16], [0.23, 0.16, 2.6]], "born_charges_e": [{"site": "Ag1", "mean": 2.42, "tensor": [[2.26, -0.27, 0.45], [-0.55, 2.24, 0.19], [-0.16, -0.13, 2.76]]}, {"site": "Ag2", "mean": 2.14, "tensor": [[2.18, -0.15, -0.12], [-0.34, 2.52, -0.12], [0.05, 0.14, 1.73]]}, {"site": "Zr", "mean": 5.46, "tensor": [[5.38, -0.68, 0.68], [-0.09, 5.52, 0.69], [0.24, -0.08, 5.48]]}, {"site": "F1", "mean": -0.14, "tensor": [[-0.04, 0.19, 0.34], [0.21, -0.17, 0.26], [0.22, 0.15, -0.22]]}, {"site": "F2", "mean": -1.31, "tensor": [[-0.71, 0.05, 0.09], [0.01, -0.69, -0.01], [0.59, 0.43, -2.52]]}, {"site": "F3", "mean": -1.3, "tensor": [[-1.84, -0.55, -0.75], [-0.7, -1.04, -0.51], [-0.6, -0.32, -1.03]]}, {"site": "F4", "mean": -1.32, "tensor": [[-1.0, 0.27, 0.69], [0.95, -1.54, -0.31], [0.89, -0.42, -1.41]]}, {"site": "F5", "mean": -1.24, "tensor": [[-0.86, 0.68, -0.33], [0.53, -1.75, 0.4], [-0.24, 0.76, -1.12]]}, {"site": "F6", "mean": -1.26, "tensor": [[-1.21, 0.72, 0.34], [0.75, -1.45, -0.49], [0.58, -0.5, -1.11]]}, {"site": "F7", "mean": -1.64, "tensor": [[-2.31, -1.23, -0.89], [-1.2, -1.47, -0.63], [-1.08, -0.76, -1.15]]}, {"site": "F8", "mean": -1.33, "tensor": [[-1.1, 0.96, -0.05], [0.28, -1.48, 0.75], [-0.15, 0.94, -1.4]]}], "infrared_active_frequencies_cm-1": [49, 63, 74, 79, 98, 100, 114, 125, 142, 145, 161, 169, 191, 203, 210, 231, 243, 277, 285, 303, 340, 359, 361, 406, 436, 460, 467, 520, 530, 613], "permittivity_that_each_adds": [0.19, 0.75, 0.16, 0.33, 0.04, 0.03, 0.02, 0.23, 0.09, 0.39, 0.32, 0.39, 0.08, 0.01, 0.02, 0.08, 0.07, 0.12, 0.16, 0.02, 0.37, 0.19, 0.43, 0.2, 0.28, 0.27, 0.23, 0.06, 0.22, 0.02], "other_optical_frequencies_cm-1": [65, 70, 77, 81, 98, 107, 139, 143, 180, 182, 198, 220, 235, 240, 272, 299, 322, 359, 389, 418, 446, 499, 556, 611], "highest_polar_longitudinal_frequency_cm-1": 663}, "ground_state": {"method": "r²SCAN", "program": "dft", "energy_above_hull_meV_per_atom": 25, "magnetic_order": "antiferromagnetic"}, "notes_on_the_results": {"notes": ["Of the 5.75 that the ions add to the mean permittivity, 0.75 comes from the vibration at 63 cm⁻¹ (kinetic energy 81% F and 17% Ag). The lowest vibration that adds 0.1 or more is at 49 cm⁻¹ (85% F and 15% Ag), and adds 0.19. The polar vibrations' mean frequency, weighted by what each adds and taken over inverse squares, is 114 cm⁻¹.", "The lowest optical vibration's kinetic energy is 85% F and 15% Ag, and the highest one's 96% F.", "Where the gap without exact exchange is narrow or closed, as it is here, HSE06's electronic permittivity can be far off.", "The structure's symmetry forbids piezoelectricity.", "For comparison, the crystal was relaxed again and calculated wholly in PBEsol, with a U of 5 eV on Ag. Its volume there is 1.0% larger. Its gap on the k-mesh is then 1.63 eV. That gives a mean electronic permittivity of 3.37 and a static one of 9.03, with the lowest vibration at 47 cm⁻¹. That relaxation, and any run in PBEsol with phonons or Berry phases, count in this record's times, but not in its values.", "The remaining notes are on the crystal's structure and ground state.", "The crystal's relaxation began in space group C2/m with 19 atoms in the primitive cell, and didn't keep that symmetry.", "Without a U, the gap in r²SCAN of a compound with moments on an open d shell can be several times too narrow."]}, "run_times": {"this_property": ["r²SCAN finite-difference Γ-point phonons with their ground state (38 atoms, 54 k-points, spin-polarised): 64 min on 16 vCPUs (Intel Xeon).", "r²SCAN single point with Berry-phase polarisation, 58 runs (38 atoms, 112 k-points, spin-polarised): 95 s to 6.0 min each on 16 vCPUs, summing to 4.1 h.", "HSE06 single point (38 atoms, 16 k-points, spin-polarised): 2.6 min on 16 vCPUs (Intel Xeon).", "HSE06 DFPT permittivity and Born charges with their ground state (38 atoms, 16 k-points, further k-points of its own for the field's response, spin-polarised): 52 min on 32 vCPUs (Intel Xeon).", "PBEsol+U single point, 3 runs (38 atoms, spin-polarised): from 7 s (16 k-points) to 45 s (96 k-points) on 16 vCPUs (AMD EPYC), summing to 63 s.", "PBEsol+U search for the lowest filling of the orbitals (38 atoms, 8 k-points, spin-polarised, light settings): 94 s on 4 vCPUs (AMD EPYC).", "PBEsol+U relaxation (38 atoms, 16 k-points, spin-polarised, 8 steps): 33 s on 16 vCPUs (AMD EPYC).", "PBEsol+U single point with band energies, 3 runs (38 atoms, 96 k-points, spin-polarised): from 50 s (bands at 15 k-points) to 77 s (bands at 85 k-points) on 16 vCPUs (AMD EPYC), summing to 3.1 min.", "PBEsol+U DFPT Γ-point phonons, permittivity and Born charges with their ground state (38 atoms, 45 k-points, further k-points of its own for the field's response, spin-polarised): 15 min on 16 vCPUs (Intel Xeon).", "Together these used 116 vCPU-hours."]}}